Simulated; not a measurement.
{"property": "binding of a point defect to a dislocation", "host": "BP", "host_structure": "zinc-blende", "dislocation": "30° Shockley partial", "burgers_vector": "1/6⟨112⟩, 1.85 Å long", "line": "⟨110⟩", "glide_plane": "{111}", "core": "P core", "form": "glide set, with its core atoms paired along the line", "defect": "Ga in place of B", "series": ["Substitutes for B, and its vacancy, at the 30° Shockley partial (P core) in BP, by defect", "Ga in place of B at the dislocations of BP, by dislocation"], "definition": "The defect's energy in the perfect crystal less that at its best place found at the core, each over the same cell without it, so that a positive value means attraction. The defect is defined by the atoms added and removed, and may take any shape. The main value has the Fermi level at the middle of each method's own gap, and on each side the charge that HSE06 makes stable there, among those found. The cores' own bands keep their filling.", "cell": "A periodic cell of 576 atoms, 12.8 Å long along the line, has two straight dislocations of opposite sign, joined by a ribbon of intrinsic stacking fault. Each lies 15 Å from the nearest other, and the cell was strained to cancel its mean stress, except along the line. The two cores are chemically unlike, and can carry opposite charges, which shifts each one's electrostatic potential. One dislocation takes the defect.", "method": "Plane-wave PAW DFT in our DFT code, at 0 K, with no vibrations or spin–orbit coupling. Every run has a cutoff of 330 eV (the middle of its fade, and below the program's default for many elements) and Gaussian smearing of 0.01 eV. r²SCAN relaxed the structures, at its own lattice. The values in HSE06 and a dielectric-dependent r²SCAN hybrid (11.4% exact exchange, which is 1/ε∞ in r²SCAN) are single points on those. Each supercell's energy follows our DFT code's search for lower electronic states, magnetic ones included. The reference is a perfect supercell of 576 atoms with the same length along the line. Forces are under 0.02 eV/Å, at the k-point (¼, ¼, ¼). Charged cells have Kumagai and Oba's correction, with r²SCAN's static permittivity (a mean of 8.8), and the two cells are aligned by the potential at the atoms farthest from the cores. A charge counts only where our own test finds its carriers bound to the defect, and not spread through the cell or along a core. A carrier that only a hybrid's own relaxation would trap is missed.", "search": "At the core the learned potential PET-MAD made 68 relaxations, from unlike sites and from random leaps. At each charge of the main search another learned potential relaxed 47 starts. DFT relaxed 17 structures: the lowest of those and some sites picked for their strain or bonding, and at other charges its own lowest and some with a bond opened. The perfect crystal was searched likewise, with 3 in DFT.", "known_errors": "This kind of calculation missed its small check against measurements. In Si, r²SCAN binds neutral O 44% and neutral B 90% more strongly than measured, and neutral Au 53% more weakly, though measurements average over sites. A weaker check of sites, mostly against images of nitride alloys, passed with 9 of 10: in eight cases in GaN, AlN and diamond (four from one experiment) r²SCAN puts the solute on the observed side of the core, as its size alone would, and in GaN it picks the dislocation that gathers more Al, but not the one that gathers more Mg. Binding energies in other hosts, and the charge levels, are unchecked. In 15 repeats, a cell with 1.8 times the atoms changed r²SCAN's binding by 0.025 eV (3%) on average, and by up to 0.08 eV (20%) for a charged dopant in GaAs. In 5, a longer line changed it by 0.016 eV (1%) on average. In 29 random cases, two searches from different seeds, one twice as wide and neither with exchanges of atoms, gave main values within 0.05 eV in 25. For a vacancy and an interstitial in SiC they differed by 0.6 and 0.7 eV (19 and 66%). In 6 cases the energy at some charge differed by over 0.1 eV, so the other charges and the levels are less sure. On 67 bindings in 14 semiconductors, r²SCAN in VASP differed by 0.024 eV (2%) on average, and at most by 0.18 eV (43%), for Cu in InP. That leaves out five in which VASP ended in another spin state, and those in which it gave no value. In 58 tests of r²SCAN, PBEsol and RPBE on small cells, these settings gave forces within 0.5% of those at 600 eV with the default cores.", "charge": {"at_the_core": 0, "in_the_perfect_crystal": 0}, "binding_energy_eV": {"r²SCAN": 0.93, "HSE06": 0.97, "dielectric-dependent r²SCAN hybrid": 0.95}, "by_charge": {"+2": {"r²SCAN at the core": "leaves holes in a band", "r²SCAN in the perfect crystal": "leaves holes in a band"}, "0": {"r²SCAN at the core": "4 P at 2.19–2.27 Å, 0.0 μB", "r²SCAN in the perfect crystal": "4 P at 2.20 Å, 0.0 μB", "binding_eV": {"r²SCAN": 0.93, "HSE06": 0.97}}, "−1": {"r²SCAN at the core": "leaves electrons in a band", "r²SCAN in the perfect crystal": "not calculated"}, "−2": {"r²SCAN at the core": "4 P at 2.19–2.27 Å, 0.0 μB", "r²SCAN in the perfect crystal": "leaves electrons in a band"}}, "charge_levels": {"about": "Transitions between the charges that count, in eV above the perfect crystal's valence edge, so with no shallow, hydrogen-like ones. HSE06 has only the charges that r²SCAN makes stable, or nearly so, in or near its gap, at the core or in the crystal. The core's are given only within the window in which the clean core stays neutral, as judged by the clean array's bands and by opening a bond to trap two carriers.", "r²SCAN": {"crystal's_gap": 1.42, "in_the_perfect_crystal": "none found", "window": [0.15, 1.15], "at_the_core": "none found", "binding_eV_with_the_Fermi_level_at_the_window's_ends": [0.93, 0.93]}, "HSE06": {"crystal's_gap": 1.96, "in_the_perfect_crystal": "none found", "window": [0.16, 1.68], "at_the_core": {"0/−2": 1.65}, "binding_eV_with_the_Fermi_level_at_the_window's_ends": [0.97]}}, "by_place": {"about": "r²SCAN's binding at each unlike place that it relaxed, with the charge 0 there and in the perfect crystal.", "columns": ["x from the core's middle (Å)", "y", "the clean site's volume (% over the crystal's)", "nearest atoms", "binding (eV)"], "rows": [[0.4, 2.5, 7.0, "4 P at 2.19–2.27 Å", 0.93], [0.4, 2.5, 5.9, "4 P at 2.19–2.27 Å", 0.92], [-1.7, 0.0, 7.5, "4 P at 2.21–2.26 Å", 0.68], [1.5, 0.0, 7.2, "4 P at 2.21–2.26 Å", 0.61], [-6.5, -7.9, 0.0, "4 P at 2.19–2.20 Å", 0.0, "between the dislocations"], [0.9, -5.4, -3.3, "4 P at 2.16–2.18 Å", -0.58]]}, "structures_in_r²SCAN": {"about": "Of the main states. Atoms are given in Å from the guest, with z along the line, and at the core y normal to {111}. The crystal's nearest neighbours are 1.96 Å apart. A Löwdin charge depends on its basis, and suits only a comparison of the two places.", "clean_core": {"period_ang": 6.42, "in_6.42_ang_of_line": {"rings_of_3_4_5_or_7_atoms": {"5": 3}, "atoms_without_their_four_usual_neighbours": {"P bonded to 3 B and 1 P": 2}}, "shortest_and_longest_bonds_ang": {"B–P": [1.9, 2.08], "P–P": [2.35, 2.35]}, "least_and_greatest_bond_angle_deg": [92, 123]}, "at_the_core": {"ang_from_the_core's_middle": 2.5, "side": "away from the extra half-plane (stretched)", "clean_site's_Voronoi_volume_percent_over_the_crystal's": 7.0, "clean_site's_neighbours": {"P": 4}, "electron's_potential_energy_at_the_clean_site_over_the_far_atoms'_eV": -0.64, "nearest_atoms": "4 P at 2.19–2.27 Å", "ang_off_its_site": 0.08, "host_atoms_that_moved_over_0.3_bonds": 0, "Lowdin_charge_e": 0.01, "moment_added_to_the_cell_muB": 0.0, "atoms": ["Ga 0.00 0.00 0.00", "P 1.16 -0.67 -1.74", "P 0.03 2.24 -0.11", "P -2.12 -0.65 -0.44", "P 1.15 -0.69 1.83", "B -2.88 0.10 1.22", "B 1.31 -2.59 -1.31", "B 0.05 0.03 3.20", "B -0.92 2.77 1.47", "B 0.02 0.03 -3.30", "B 2.95 0.09 -1.54", "B 1.93 2.76 -0.02", "B -0.93 2.77 -1.78", "B 2.95 0.08 1.73", "B -2.13 -2.59 -0.76", "P -1.91 -0.57 2.83", "B 1.23 -2.62 2.03"]}, "in_the_perfect_crystal": {"nearest_atoms": "4 P at 2.20 Å", "ang_off_its_site": 0.0, "host_atoms_that_moved_over_0.3_bonds": 0, "Lowdin_charge_e": 0.0, "moment_added_to_the_cell_muB": 0.0, "relaxation_volume_from_the_cell's_pressure_ang3": 14.7, "atoms": ["Ga 0.00 0.00 0.00", "P 1.04 -0.74 1.79", "P 1.04 -0.74 -1.79", "P 0.00 2.20 0.00", "P -2.07 -0.73 0.00", "B 0.01 0.00 -3.26", "B 0.01 0.00 3.26", "B -2.84 0.00 -1.63", "B -2.84 0.00 1.63", "B -0.94 2.68 -1.63", "B -0.94 2.68 1.63", "B 1.89 2.67 0.00", "B -1.89 -2.67 0.00", "B 2.83 -0.01 -1.64", "B 2.83 -0.01 1.64", "B 0.95 -2.67 1.64", "B 0.95 -2.67 -1.64"]}}, "run_times": ["r²SCAN relaxation of the host alone in the dipole's cell, with a search for lower electronic states, in our DFT code (576 atoms): 23 s on one H100.", "a search of a defect's sites and shapes, with the learned potential PET-MAD, 2 runs (576 atoms): 303 to 513 s each on 16 vCPUs (AMD EPYC 9755).", "r²SCAN relaxation of the defect in the dipole's cell, with a search for lower electronic states, in our DFT code, 17 runs (576 atoms): 19 to 52 s each on one H100.", "relaxations with a learned potential, and not DFT, 7 runs (576 atoms): 4 to 10 s each on one shared H100.", "r²SCAN relaxation of the host after the guest has left, in the dipole's cell, with a search for lower electronic states, in our DFT code (576 atoms): 21 s on one H100.", "HSE06 single point of the defect in the dipole's cell, with a search for lower electronic states, in our DFT code, 2 runs (576 atoms): 33 s each on one H100.", "HSE06 single point of the host alone in the dipole's cell, with a search for lower electronic states, in our DFT code (576 atoms): 33 s on one H100.", "r²SCAN relaxation of carriers that the clean core traps, in the dipole's cell, with a search for lower electronic states, in our DFT code, 2 runs (576 atoms): 20 to 26 s each on one H100.", "HSE06 single point of carriers that the clean core traps, in the dipole's cell, with a search for lower electronic states, in our DFT code (576 atoms): 36 s on one H100.", "dielectric-dependent r²SCAN hybrid single point of the defect in the dipole's cell, with a search for lower electronic states, in our DFT code (576 atoms): 42 s on one H100.", "dielectric-dependent r²SCAN hybrid single point of the host alone in the dipole's cell, with a search for lower electronic states, in our DFT code (576 atoms): 44 s on one H100.", "r²SCAN relaxation of the host alone in the perfect supercell, with a search for lower electronic states, in our DFT code (576 atoms): 20 s on one H100.", "r²SCAN relaxation of the defect in the perfect supercell, with a search for lower electronic states, in our DFT code, 3 runs (576 atoms): 18 to 21 s each on one H100.", "HSE06 single point of the defect in the perfect supercell, with a search for lower electronic states, in our DFT code (576 atoms): 33 s on one H100.", "HSE06 single point of the host alone in the perfect supercell, with a search for lower electronic states, in our DFT code (576 atoms): 32 s on one H100.", "dielectric-dependent r²SCAN hybrid single point of the defect in the perfect supercell, with a search for lower electronic states, in our DFT code (576 atoms): 41 s on one H100.", "dielectric-dependent r²SCAN hybrid single point of the host alone in the perfect supercell, with a search for lower electronic states, in our DFT code (576 atoms): 41 s on one H100."]}